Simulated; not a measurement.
{"formula": "Ca2ZnAl7", "space_group": "P-4m2", "property": "plasma frequency and Fermi velocity", "method": {"name": "r²SCAN", "program": "The DFT code and BoltzTraP2 26.3.1", "known_error": "In our tests on 28 metals, its plasma frequencies missed the measured ones by 13% in the median and were mostly too high, most of all in the magnets Fe and FeSn, at 1.7 and 2.6 times the measured."}, "notes": ["BoltzTraP2 interpolated the bands from 4301 irreducible k-points. The sums over the Fermi surface are at 300 K, without spin–orbit coupling. The plasma frequency is Drude's, unscreened. All electrons are taken to have one mean free path λ, which isn't calculated. Correlations that make electrons heavier are left out."], "caution": "The crystal's structure or ground state is in some doubt; see the notes after the results.", "values": {"plasma_frequency_eV": 4.28, "rms_fermi_velocity_1e5_m_per_s": 8.07, "resistivity_times_mean_free_path_1e-16_ohm_m2": 23.4, "lowest_plasma_frequency_eV": 2.14, "highest_plasma_frequency_eV": 5.01, "resistivity_times_mean_free_path_along_best_axis_1e-16_ohm_m2": 17.4, "resistivity_times_mean_free_path_along_worst_axis_1e-16_ohm_m2": 73.4}, "structure": {"cell": {"a": 4.274, "c": 11.253}, "sites": [["Ca", "2g", 0, 0.5, 0.245], ["Zn", "1a", 0, 0, 0], ["Al", "1b", 0.5, 0.5, 0], ["Al", "1c", 0.5, 0.5, 0.5], ["Al", "1d", 0, 0, 0.5], ["Al", "2g", 0, 0.5, 0.6399], ["Al", "2g", 0, 0.5, 0.8662]], "relaxed_in": "r²SCAN", "starting_structure": "a calculated one from the Alexandria database"}, "ground_state": {"method": "r²SCAN", "program": "dft", "energy_above_hull_meV_per_atom": 29, "magnetic_order": "none"}, "notes_on_the_results": {"notes": ["The plasma frequency is 5.01 eV in the ab plane and 2.14 along c, with a root mean square of 4.28. On their own k-mesh, these sums have 0.22 states per eV and atom at the Fermi level.", "The resistivity times λ is 17.4 × 10⁻¹⁶ Ω m² in the ab plane and 73.4 along c, with a harmonic mean of 23.4.", "The remaining notes are on the crystal's structure and ground state.", "The crystal lies 29 meV per atom above another structure of this formula, one built by analogy with a form of Ca₂AuGa₇, in space group P4mm."]}, "run_times": {"this_property": ["r²SCAN single point with band energies (10 atoms, 256 k-points, bands at 50 k-points): 16 s on 4 vCPUs (AMD EPYC).", "r²SCAN single point with band energies, 11 runs (10 atoms, 256 k-points): from 7 s (bands at 105 k-points) to 39 s (bands at 2,150 k-points) on 16 vCPUs (AMD EPYC), summing to 3.5 min.", "BoltzTraP2, band interpolation and Boltzmann transport, 5 runs (10 atoms): from 5 s (5 bands, 50 irreducible k-points) to 21 s (5 bands, 1,632 irreducible k-points) on 4 vCPUs (AMD EPYC), summing to 46 s.", "BoltzTraP2, band interpolation and Boltzmann transport (10 atoms, 6 bands, 4,301 irreducible k-points): 93 s on 32 vCPUs (AMD EPYC).", "Together these used 1.8 vCPU-hours."]}}